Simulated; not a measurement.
{"formula": "Cd4GeS6", "space_group": "Cc", "property": "Bader charges", "method": {"name": "r²SCAN, with Bader's analysis of the density", "program": "our DFT code", "known_error": "In our tests on over 100 crystals, our DFT code's and VASP's mean charges of an element differed by 0.01 e in the median, and by about 0.3 e at most, in perchlorates, where our DFT code's match a calculation with all the electrons."}, "notes": ["Sites are numbered by element in the order of the structure's list, and are given only where an element's atoms differ by 0.05 e or more.", "A Bader charge is not an oxidation state: in a salt it's usually smaller, and in an alloy it also counts how the atoms share the space.", "Our own script averages the atoms' charges, and gives any maximum of the density on a bond between two like atoms of a non-metal or metalloid to those atoms.", "The remaining notes are on the crystal's structure and ground state.", "The gap in r²SCAN is typically 20 to 30% too narrow, by our tests."], "structure": {"cell": {"a": 12.467, "b": 7.164, "c": 12.503, "beta": 110.17}, "sites": [["Cd", "4a", 0, 0.0803, 0], ["Cd", "4a", 0.1339, 0.3005, 0.3445], ["Cd", "4a", 0.3177, 0.3871, 0.6916], ["Cd", "4a", 0.3448, 0.1065, 0.0029], ["Ge", "4a", 0.068, 0.229, 0.7542], ["S", "4a", 0.1139, 0.4796, 0.6752], ["S", "4a", 0.1413, 0.0199, 0.2041], ["S", "4a", 0.1431, 0.273, 0.9399], ["S", "4a", 0.3228, 0.2454, 0.5067], ["S", "4a", 0.381, 0.2635, 0.1994], ["S", "4a", 0.4497, 0.2754, 0.8858]], "relaxed_in": "r²SCAN", "starting_structure": "a measured one from the Crystallography Open Database"}, "values": {"mean_charges_e": {"Cd": 0.97, "Ge": 1.45, "S": -0.89}, "charges_of_unlike_sites_e": {"S1": -0.87, "S2": -0.88, "S3": -0.88, "S4": -0.91, "S5": -0.87, "S6": -0.92}, "mean_basin_volumes_Å3": {"Cd": 19.6, "Ge": 12.0, "S": 28.6}}, "ground_state": {"method": "r²SCAN", "program": "our DFT code", "energy_above_hull_meV_per_atom": 1, "magnetic_order": "none"}, "run_times": {"this_property": ["Our DFT code, r²SCAN single point with Bader charges (22 atoms, 81 k-points): 25 s on 16 vCPUs (AMD EPYC)."]}}